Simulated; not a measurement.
{"formula": "SrCa2PdPt6B2", "space_group": "R-3m", "property": "plasma frequency and Fermi velocity", "method": {"name": "r²SCAN", "program": "The DFT code and BoltzTraP2 26.3.1", "known_error": "In our tests on 28 metals, its plasma frequencies missed the measured ones by 13% in the median and were mostly too high, most of all in the magnets Fe and FeSn, at 1.7 and 2.6 times the measured."}, "notes": ["BoltzTraP2 interpolated the bands from 305 irreducible k-points. The sums over the Fermi surface are at 300 K, without spin–orbit coupling. The plasma frequency is Drude's, unscreened. All electrons are taken to have one mean free path λ, which isn't calculated. Correlations that make electrons heavier are left out."], "structure": {"cell": {"a": 5.544, "c": 22.733}, "sites": [["Sr", "3a", 0, 0, 0], ["Ca", "6c", 0, 0, 0.1449], ["Pd", "3b", 0, 0, 0.5], ["Pt", "18h", 0.1662, 0.8338, 0.3998], ["B", "6c", 0, 0, 0.3319]], "relaxed_in": "r²SCAN", "starting_structure": "a calculated one from the Open Quantum Materials Database"}, "values": {"plasma_frequency_eV": 2.9, "rms_fermi_velocity_1e5_m_per_s": 5.18, "resistivity_times_mean_free_path_1e-16_ohm_m2": 32.9, "lowest_plasma_frequency_eV": 2.56, "highest_plasma_frequency_eV": 3.5, "resistivity_times_mean_free_path_along_best_axis_1e-16_ohm_m2": 25.5, "resistivity_times_mean_free_path_along_worst_axis_1e-16_ohm_m2": 38.5}, "ground_state": {"method": "r²SCAN", "program": "dft", "energy_above_hull_meV_per_atom": 15, "magnetic_order": "none"}, "notes_on_the_results": {"notes": ["The plasma frequency is 2.56 eV in the ab plane and 3.50 along c, with a root mean square of 2.90. On their own k-mesh, these sums have 0.20 states per eV and atom at the Fermi level.", "The resistivity times λ is 38.5 × 10⁻¹⁶ Ω m² in the ab plane and 25.5 along c, with a harmonic mean of 32.9."]}, "run_times": {"this_property": ["r²SCAN single point with band energies (12 atoms, 245 k-points, bands at 48 k-points): 24 s on 4 vCPUs (AMD EPYC).", "r²SCAN single point with band energies, 4 runs (12 atoms, 245 k-points): from 12 s (bands at 132 k-points) to 25 s (bands at 320 k-points) on 16 vCPUs (AMD EPYC), summing to 80 s.", "BoltzTraP2, band interpolation and Boltzmann transport, 3 runs (12 atoms, 6 bands): from 4 s (48 irreducible k-points) to 7 s (305 irreducible k-points) on 4 vCPUs (AMD EPYC), summing to 17 s.", "Together these used 24 vCPU-minutes."]}}